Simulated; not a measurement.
{"formula": "Zn2(BO3)(OH)", "space_group": "P2_1", "property": "band gap", "method": {"name": "HSE06, without phonons or spin–orbit coupling, but for the values that name the coupling", "program": "dft"}, "notes": ["HSE06's band edges were sought on its k-mesh, at points where the ground state's bands lie at or near their edges, and where its own levels pointed to a narrower gap. So a place that symmetry doesn't fix is usually taken from those bands, and is only rough.", "Coordinates of k are in the reciprocal axes of the conventional cell."], "values": {"band_gap_eV": 4.98, "gap_type": "indirect", "valence_top_at": "near k = (0.21, 0.36, −0.23)", "conduction_bottom_at": "Γ", "least_direct_gap_eV": 5.17, "least_direct_gap_at": "Γ", "band_gap_with_spin_orbit_eV": 4.98}, "measured": ["Measured: band gap 5.33 eV (powder, 295 K, diffuse reflectance)."], "structure": {"cell": {"a": 5.668, "b": 4.922, "c": 6.808, "beta": 98.31}, "sites": [["Zn", "2a", 0.0572, 0, 0.1454], ["Zn", "2a", 0.4273, 0.5171, 0.6277], ["H", "2a", 0.0208, 0.6783, 0.5345], ["B", "2a", 0.3268, 0.5021, 0.2078], ["O", "2a", 0.0822, 0.5174, 0.6089], ["O", "2a", 0.1553, 0.6375, 0.0816], ["O", "2a", 0.3456, 0.2243, 0.1922], ["O", "2a", 0.4719, 0.6376, 0.3549]], "relaxed_in": "r²SCAN", "starting_structure": "a calculated one from the Open Quantum Materials Database"}, "ground_state": {"method": "r²SCAN", "program": "dft", "energy_above_hull_meV_per_atom": 9, "band_gap_eV": 3.58, "magnetic_order": "none"}, "notes_on_the_results": {"notes": ["Spin–orbit coupling doesn't change the gap in r²SCAN on this structure, and so is taken not to change HSE06's."], "on_the_method": {"known_error": "In our tests on crystals other than halides to which it gave 4 to 6 eV, HSE06 missed 14 measured band gaps by 0.4 eV on average, nearly always too narrow, and 28 edges of absorption by as much, either way."}}, "run_times": {"this_property": ["HSE06 single point with band energies (16 atoms, 36 k-points, bands at 7 k-points): 26 s on 16 vCPUs (Intel Xeon).", "r²SCAN+SOC single point with band energies (16 atoms, 48 k-points, with a search for the band edges over many further k-points): 39 s on 16 vCPUs (AMD EPYC).", "Together these used 17 vCPU-minutes.", "Of these, the runs added for a study of the band edges with spin–orbit coupling (methods run: r²SCAN+SOC) used 10 vCPU-minutes.", "A calculation may also rest on runs that weren't added for it."]}}